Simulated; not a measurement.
{"formula": "Ba2InGaSe5", "space_group": "Cmc2_1", "property": "lattice thermal conductivity", "of": {"temperature_K": 300}, "method": {"name": "the phonons' Boltzmann equation with three-phonon, four-phonon and isotope scattering, and wave-like tunnelling between branches, on forces from r²SCAN+rVV10", "program": "The DFT code, phono3py 4.13 and FourPhonon 1.3, with our own scripts for the force constants", "known_error": "In our test of r²SCAN near 300 K on 44 crystals that are bonded in three dimensions, it lay typically 13% above single crystals' measured values and 50% above polycrystals', and one in ten was off by a factor of 2."}, "notes": ["The crystal is taken as perfectly ordered, and any mixing of its elements on one kind of site, as in a solid solution, would usually lower the conductivity, and greatly if their masses differ widely.", "The conductivity is a mean over directions, for the perfect lattice as it is at 0 K, whether or not that survives to this temperature.", "The force constants were fitted to the forces in 78 randomly displaced supercells, with Born charges found by perturbation theory with r²SCAN.", "The strongest bonds set the cubic forces' share, which says little of a loosely held atom.", "The carriers' medians are weighted by the heat that each mode carries, and that of the free path needn't be the product of the other two. These medians follow whichever modes still carry the heat, so more scattering can raise them.", "The carriers' speed along a direction is only its part that way, and the figures that name no direction are of the mean.", "Branches are counted from the lowest at each wavevector.", "The phonons' mesh has 390 wavevectors, and a listed mode's share of the heat is that of all its equivalent wavevectors together. The modes nearest Γ also stand for the longer waves that the mesh misses, so their shares, and those of the lowest frequencies, depend on the mesh. The four-phonon rates are sampled at random, so the lifetime and share of a mode that is scattered mostly that way can be far off.", "Tunnelling between branches is in the conductivity, and is left out of the shares of the heat and of the medians.", "An element's sites are numbered in the order in which the structure lists them.", "Wavevectors q are in the reciprocal axes of the conventional cell. After ≡ comes the shortest equivalent one.", "The remaining notes are on the crystal's structure and ground state.", "The gap in r²SCAN+rVV10 is typically 20 to 30% too narrow, by our tests."], "structure": {"cell": {"a": 4.103, "b": 19.415, "c": 12.878}, "sites": [["Ba", "4a", 0, 0.1162, 0], ["Ba", "4a", 0, 0.1232, 0.3791], ["In", "4a", 0, 0.2212, 0.6605], ["Ga", "4a", 0, 0.4377, 0.2424], ["Se", "4a", 0, 0.0463, 0.6372], ["Se", "4a", 0, 0.286, 0.0206], ["Se", "4a", 0, 0.3163, 0.3013], ["Se", "4a", 0, 0.3539, 0.6884], ["Se", "4a", 0, 0.4965, 0.4033]], "relaxed_in": "r²SCAN+rVV10", "starting_structure": "a calculated one from the Alexandria database"}, "values": {"conductivity_W_per_m_K": 0.86, "conductivity_by_axis_W_per_m_K": {"a": 1.4, "b": 0.49, "c": 0.72}, "isotopically_pure_conductivity_W_per_m_K": 0.87, "conductivity_in_100_nm_grains_W_per_m_K": 0.73, "conductivity_by_axis_within_one_100_nm_grain_W_per_m_K": {"a": 1.2, "b": 0.37, "c": 0.57}, "frequency_below_which_heat_is_carried_in_100_nm_grains_cm-1": {"50%": 47, "90%": 125}, "percent_of_heat_by_the_lowest_three_branches_in_100_nm_grains": 41, "lattice_thermal_diffusivity_mm2_per_s": 0.62, "isochoric_heat_capacity_MJ_per_m3_K": 1.4, "heat_carriers": {"median_free_path_nm": 7.2, "median_speed_km_per_s": 1.6, "median_lifetime_ps": 4.6, "percent_of_heat_capacity_that_carries_half_the_heat": 1.3}, "heat_carriers_along_the_best_direction": {"median_speed_km_per_s": 1.1, "median_lifetime_ps": 3.0, "percent_of_heat_capacity_that_carries_half_the_heat": 3.4}, "heat_carriers_along_the_worst_direction": {"median_speed_km_per_s": 1.7, "median_lifetime_ps": 13, "percent_of_heat_capacity_that_carries_half_the_heat": 0.06}, "frequency_below_which_heat_is_carried_cm-1": {"50%": 35, "90%": 110}, "percent_of_heat_by_frequency_cm-1": {"0 to 20": 32, "20 to 40": 23, "40 to 60": 13, "60 to 80": 12, "80 to 100": 8, "100 to 120": 4, "120 to 140": 3, "140 to 160": 2, "over 160": 4}, "percent_of_heat_by_branch": {"1": 19, "2": 20, "3": 13, "4": 5, "5": 3, "6": 2, "7 to 54": 39}, "modes_that_carry_the_most_heat": [{"branch": 2, "at": "q = (0, 1/3, 0)", "equivalent_wavevectors": 2, "frequency_cm-1": 12, "speed_km_per_s": 2.1, "lifetime_ps": 86, "percent_of_heat": 4.2}, {"branch": 1, "at": "q = (1/13, 0, 0)", "equivalent_wavevectors": 2, "frequency_cm-1": 13, "speed_km_per_s": 2.1, "lifetime_ps": 60, "percent_of_heat": 3.5}, {"branch": 3, "at": "q = (0, 0, 1/5)", "equivalent_wavevectors": 2, "frequency_cm-1": 17, "speed_km_per_s": 3.2, "lifetime_ps": 30, "percent_of_heat": 3.1}, {"branch": 1, "at": "q = (0, 0, 1/5)", "equivalent_wavevectors": 2, "frequency_cm-1": 9, "speed_km_per_s": 1.7, "lifetime_ps": 99, "percent_of_heat": 2.9}, {"branch": 1, "at": "q = (1/13, 0, 1/5)", "equivalent_wavevectors": 4, "frequency_cm-1": 16, "speed_km_per_s": 1.9, "lifetime_ps": 33, "percent_of_heat": 2.4}, {"branch": 2, "at": "q = (1/13, 0, 1/5)", "equivalent_wavevectors": 4, "frequency_cm-1": 16, "speed_km_per_s": 1.9, "lifetime_ps": 30, "percent_of_heat": 2.2}, {"branch": 3, "at": "q = (0, 1/3, 1/5)", "equivalent_wavevectors": 4, "frequency_cm-1": 25, "speed_km_per_s": 3.0, "lifetime_ps": 12, "percent_of_heat": 2.0}, {"branch": 1, "at": "q = (0, 1/3, 0)", "equivalent_wavevectors": 2, "frequency_cm-1": 10, "speed_km_per_s": 1.7, "lifetime_ps": 62, "percent_of_heat": 2.0}], "heat_capacity_weighted_anharmonic_linewidth_percent_of_frequency": 3.9, "cubic_forces_at_classical_thermal_displacements_percent_of_harmonic": 21, "four_phonon_percent_of_heat_carrying_phonons_scattering": 15, "tunnelling_percent_of_conductivity": 22}, "ground_state": {"method": "r²SCAN+rVV10", "program": "dft", "energy_above_hull_meV_per_atom": 30, "magnetic_order": "none"}, "notes_on_the_results": {"notes": ["The conductivity would be 18% higher without four-phonon scattering, and unchanged in the relaxation-time approximation.", "Our own correction for the longest sound waves, which phono3py's mesh samples poorly, gives 10% of the conductivity.", "The grains' walls are taken to scatter every phonon. The conductivity in grains includes 0.19 W/(m K) of tunnelling, which was calculated again with the walls' scattering added to the modes' widths. The values by axis within one grain include tunnelling.", "Tunnelling isn't calculated again for the mean values without four-phonon scattering and with one isotope of each element, but is held at 0.19 W/(m K).", "By the fitted force constants, the lowest optical mode at Γ is 34 cm⁻¹, with 47% of its kinetic energy on Se (12% on Se1 and 11% on Se4), 27% on Ba (14% on Ba1 and 13% on Ba2) and 19% on In; and the lowest mode of the waves that double the cell, at the zone-boundary point q = (1, 0, 0) ≡ (0, 1, 0), is 22 cm⁻¹, moving the atoms mostly along c, with 44% of its kinetic energy on Ba (28% on Ba2 and 16% on Ba1), 34% on Se (14% on Se4 and 12% on Se2) and 21% on In. Under 40 cm⁻¹ the fit can be off by tens of cm⁻¹, and can hide a weak instability. A mode can be low because its atoms are heavy, so these shares needn't show which atom is held most loosely.", "A separate calculation of its harmonic spectrum, by frozen waves, found no imaginary mode at its own wavevectors."]}, "run_times": {"this_property": ["Drawing of randomly displaced supercells: 3 s on 4 vCPUs (Intel Xeon).", "r²SCAN+rVV10 single point, 82 runs: from 10 s (72 atoms, 4 k-points) to 99 s (90 atoms, 2×2×2 k-mesh) on 16 vCPUs, summing to 60 min.", "r²SCAN DFPT permittivity and Born charges with their ground state (18 atoms, 81 k-points, further k-points of its own for the field's response): 73 s on 16 vCPUs (AMD EPYC).", "phono3py and FourPhonon, phonon Boltzmann transport with three-phonon scattering and randomly sampled four-phonon processes, after a fit of force constants to given forces (18 atoms, 390 three-phonon q-points): 4.1 min on 16 vCPUs (AMD EPYC).", "Together these used 17 vCPU-hours."]}}